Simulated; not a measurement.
{"material": "amorphous SiO₂/largely crystalline HfO₂ with an oxide layer of 50% Mg and 50% Nb", "family": "dipole layers between amorphous silica and largely crystalline hafnia", "design": {"dopant": "Nb", "codopant": "Mg", "share": 50}, "added_cations_1e14_per_cm2": {"Mg": 3.63, "Nb": 3.63}, "method": "Learned potentials made this structure. NEP89 quenched the two films, and PET-MAD relaxed them, and then, with every mass set to 25 u, melted the middle of the stack at 5000 K, held it at 3200 K for 4.5 ps, cooled it to 1400 K in 9 ps and then to 100 K, and relaxed it. r²SCAN at 500 eV (PAW, Γ point, dipole correction) then relaxed it for up to 12 steps, towards 0.12 eV/Å. Atoms tagged 0 stayed where the potentials put them, and those tagged 2 moved as one body. The undoped stacks' and crystalline oxides' values were calculated beforehand in the DFT code, with the same PAW files. A threshold shift is the vacuum step of a blank, which is the same stack with a layer of HfO₂, less this stack's.", "check_against_measurements": "This method missed its check: for six elements, differences between mean shifts were 0.32 V off, where 0.25 was allowed and predicting no change gives 0.44. That supports a large change's direction, and not its size. The other quantities are unchecked. No measured shift was compared for Nb.", "limits": "There is no silicon channel, gate metal or fixed charge, and the layer was put at the interface by hand. The potentials have no explicit long-range electrostatics. PET-MAD's energies favour large dipoles more than r²SCAN's do, so it probably exaggerates differences between layers. The slab's free faces can set its gap. The melt's height is fixed by an assumed volume for each oxide, which the added thickness mostly repeats.", "note": "This is one small glass. Its step scatters from glass to glass by 0.6 to 1.2 V, depending on the layer, so only the mean of many is a prediction. A state's shares are as the DFT code divides it among the atoms, and another division would give other shares.", "zero_of_the_shifts": "The blank only adds HfO₂ to HfO₂, which should shift nothing, yet its vacuum step lies 0.26 ± 0.05 V from that of the stack with no layer, for an unknown cause. So the zero of these shifts is unsure by about that much, and those from the blank were mostly more negative than the measured ones. This layer's mean shift is negative from the blank and positive from the stack with no layer, so the calculation doesn't show which way it moves a threshold.", "threshold_shift_of_all_cells_V": {"mean": -0.062, "standard_error": 0.082, "cells": 128, "mean_from_the_stack_with_no_layer": 0.203}, "r2SCAN": {"vacuum_step_hafnia_less_silica_eV": -0.764, "slab_gap_eV": 3.749, "highest_filled_state_shares": {"Si": 0.0, "O": 0.96, "Hf": 0.04, "Nb": 0.0, "Mg": 0.0}, "lowest_empty_state_shares": {"Si": 0.01, "O": 0.32, "Hf": 0.1, "Nb": 0.57, "Mg": 0.0}, "threshold_shift_V": 0.143, "largest_force_left_eV_per_angstrom": 0.095, "dopants": {"Mg": {"effective_coordination_number": 4.52, "oxygen_bond_angstrom": 2.077, "share_of_its_oxygens_on_Si": 0.47, "share_of_its_oxygens_on_Hf": 0.47}, "Nb": {"effective_coordination_number": 4.35, "oxygen_bond_angstrom": 1.895, "share_of_its_oxygens_on_Si": 0.28, "share_of_its_oxygens_on_Hf": 0.61}}, "Si_O_Si_bridges": 42, "oxygens_on_one_Si": 12, "O_O_bonds": 0}, "structure_from_the_learned_potentials": {"cell_angstrom": [10.5, 10.5, 29.0], "elements": "Si O O Si Si O O O O Si O O O Si O Si O Si O O O O Si O Si Si Si Si O O Si O O O Si Si Si Si O O O O Si O O O Si O O O O O O O O Si O O O O O O O O O Si O Si O Si O Si O O O Hf O O Hf O Hf Hf Hf O O Hf Hf O Hf O O O Hf O Hf O O O O O Hf Hf O O Hf O Hf O O O O O O Hf Hf O O Hf O O O O O Hf O Hf O O O Hf O Hf O O O Hf Hf O O Hf O O O O O O Nb O O O O Nb Mg O O O Nb Mg O O O Nb O O Mg Mg", "tags": "0111101011101010110111000111001100110100100001010011111111011110001000012122112121212112222112111121222122111121111221221211222222122112121121211111111111111111111111", "positions_angstrom": [[6.169, 8.598, 8.496], [0.669, 0.22, 11.51], [9.704, 3.035, 9.96], [9.865, 10.04, 10.862], [6.114, 4.337, 11.672], [3.147, 6.063, 6.737], [2.239, 8.318, 11.044], [7.966, 6.501, 5.993], [5.451, 8.037, 9.858], [2.506, 6.01, 17.044], [0.328, 2.887, 18.749], [3.481, 0.656, 8.157], [1.034, 5.966, 11.288], [1.668, 5.991, 7.427], [8.291, 7.273, 10.816], [1.436, 3.488, 6.128], [1.293, 1.5, 13.732], [1.875, 0.805, 12.416], [7.749, 8.847, 8.687], [7.371, 1.982, 14.974], [4.951, 1.256, 10.17], [9.779, 7.156, 13.009], [9.06, 3.06, 6.473], [9.16, 4.525, 7.118], [2.323, 1.757, 8.344], [8.828, 3.404, 11.29], [0.028, 5.744, 12.533], [2.13, 6.804, 10.464], [2.502, 4.258, 5.115], [5.231, 5.897, 5.337], [8.857, 7.885, 9.403], [7.334, 3.759, 10.788], [0.892, 1.212, 8.866], [1.892, 6.64, 8.907], [4.962, 7.083, 11.071], [8.712, 2.146, 14.096], [6.396, 6.218, 6.481], [2.919, 8.524, 12.534], [6.425, 4.864, 7.418], [9.197, 1.808, 7.507], [4.732, 3.658, 11.194], [5.918, 7.503, 7.336], [6.14, 3.351, 6.841], [2.119, 2.193, 6.792], [5.834, 2.175, 7.911], [2.994, 2.871, 9.332], [3.899, 4.96, 5.764], [4.525, 8.06, 12.357], [10.445, 3.09, 5.533], [4.702, 3.563, 6.092], [2.182, 7.548, 13.568], [2.799, 1.872, 11.664], [9.438, 4.701, 12.027], [8.72, 2.288, 12.475], [3.616, 6.216, 10.761], [3.892, 2.424, 10.632], [6.42, 4.023, 13.241], [9.104, 0.6, 9.897], [7.493, 2.953, 5.958], [9.836, 3.042, 14.87], [8.892, 9.472, 12.042], [10.153, 8.767, 9.856], [3.685, 3.729, 13.826], [9.209, 6.753, 8.325], [0.376, 6.528, 6.506], [5.028, 0.92, 8.575], [6.424, 9.82, 14.961], [9.854, 1.72, 8.989], [5.696, 10.062, 8.075], [9.309, 6.097, 6.876], [1.32, 4.409, 7.488], [8.458, 7.922, 12.323], [7.365, 10.131, 22.068], [7.486, 3.937, 18.255], [2.112, 2.396, 23.833], [5.616, 3.767, 22.358], [4.027, 8.891, 18.14], [9.641, 6.325, 19.513], [3.867, 6.35, 23.461], [2.211, 3.874, 20.278], [2.115, 3.766, 22.36], [5.727, 7.782, 18.397], [9.114, 9.017, 22.36], [5.621, 9.156, 20.169], [5.618, 5.205, 23.884], [7.167, 10.484, 19.615], [0.494, 4.818, 19.647], [7.364, 7.605, 21.876], [0.367, 6.352, 23.461], [0.362, 7.604, 21.876], [9.115, 7.647, 23.834], [1.882, 6.348, 19.947], [2.904, 9.32, 16.496], [5.617, 10.455, 23.883], [2.256, 2.415, 18.282], [5.591, 6.384, 19.849], [8.882, 1.128, 19.838], [8.749, 8.87, 15.873], [2.112, 7.645, 23.836], [3.132, 0.637, 17.622], [2.114, 9.016, 22.362], [7.367, 6.352, 23.46], [3.86, 7.604, 21.877], [4.028, 8.889, 14.998], [0.365, 1.103, 23.458], [0.365, 10.13, 22.07], [0.391, 7.954, 19.81], [5.736, 3.976, 20.133], [2.058, 9.114, 20.23], [6.026, 7.51, 16.33], [0.361, 2.354, 21.874], [3.832, 3.61, 18.465], [9.244, 9.084, 20.306], [8.909, 2.44, 18.408], [7.477, 5.338, 19.764], [9.115, 10.455, 23.884], [3.859, 2.354, 21.875], [5.719, 2.864, 18.307], [0.367, 4.881, 22.071], [2.116, 10.454, 23.884], [2.144, 1.156, 19.844], [5.612, 2.397, 23.829], [9.609, 1.143, 16.956], [3.764, 5.283, 19.799], [2.118, 5.204, 23.885], [3.866, 1.103, 23.459], [9.112, 2.397, 23.83], [3.866, 4.88, 22.07], [5.613, 7.646, 23.832], [9.116, 3.768, 22.358], [7.216, 9.292, 18.041], [7.366, 1.103, 23.457], [3.864, 10.13, 22.07], [1.994, 7.492, 16.548], [2.693, 5.131, 15.728], [5.615, 9.018, 22.359], [3.685, 10.331, 19.586], [7.361, 2.356, 21.873], [5.357, 1.114, 19.469], [7.819, 0.248, 16.042], [9.116, 5.205, 23.884], [9.069, 3.968, 20.228], [7.366, 4.882, 22.068], [7.198, 7.76, 13.3], [7.532, 6.682, 18.223], [1.484, 2.495, 16.354], [8.994, 7.607, 17.173], [9.298, 0.605, 14.452], [3.842, 6.229, 17.974], [6.012, 5.941, 11.459], [1.194, 9.988, 15.666], [0.47, 1.192, 15.431], [0.758, 4.3, 15.573], [4.89, 6.1, 14.381], [5.39, 3.444, 16.374], [9.86, 6.383, 16.127], [5.747, 8.118, 14.639], [0.289, 0.944, 20.432], [7.174, 1.359, 17.802], [10.43, 8.493, 17.945], [1.324, 5.07, 17.75], [5.141, 4.243, 14.675], [2.831, 10.083, 12.863], [0.841, 5.348, 13.862], [0.606, 7.366, 14.827], [2.867, 5.673, 13.868]]}, "structure_after_r2SCAN": {"cell_angstrom": [10.5, 10.5, 29.0], "elements": "Si O O Si Si O O O O Si O O O Si O Si O Si O O O O Si O Si Si Si Si O O Si O O O Si Si Si Si O O O O Si O O O Si O O O O O O O O Si O O O O O O O O O Si O Si O Si O Si O O O Hf O O Hf O Hf Hf Hf O O Hf Hf O Hf O O O Hf O Hf O O O O O Hf Hf O O Hf O Hf O O O O O O Hf Hf O O Hf O O O O O Hf O Hf O O O Hf O Hf O O O Hf Hf O O Hf O O O O O O Nb O O O O Nb Mg O O O Nb Mg O O O Nb O O Mg Mg", "tags": "0111101011101010110111000111001100110100100001010011111111011110001000012122112121212112222112111121222122111121111221221211222222122112121121211111111111111111111111", "positions_angstrom": [[6.169, 8.598, 8.496], [0.762, 0.173, 11.461], [9.755, 3.063, 9.909], [9.928, 10.04, 10.838], [6.179, 4.313, 11.597], [3.147, 6.063, 6.737], [2.289, 8.249, 11.077], [7.966, 6.501, 5.993], [5.469, 8.049, 9.861], [2.453, 5.99, 17.074], [0.397, 2.785, 18.568], [3.481, 0.656, 8.157], [1.096, 5.88, 11.235], [1.668, 5.991, 7.427], [8.353, 7.269, 10.785], [1.436, 3.488, 6.128], [1.341, 1.468, 13.686], [1.948, 0.746, 12.403], [7.749, 8.847, 8.687], [7.411, 1.944, 14.846], [4.98, 1.248, 10.164], [9.894, 7.134, 12.945], [9.06, 3.06, 6.473], [9.16, 4.525, 7.118], [2.323, 1.757, 8.344], [8.865, 3.422, 11.227], [0.094, 5.688, 12.485], [2.185, 6.754, 10.456], [2.502, 4.258, 5.115], [5.231, 5.897, 5.337], [8.882, 7.906, 9.378], [7.37, 3.718, 10.682], [0.892, 1.212, 8.866], [1.892, 6.64, 8.907], [5.009, 7.045, 11.039], [8.787, 2.13, 14.018], [6.396, 6.218, 6.481], [2.984, 8.446, 12.56], [6.425, 4.864, 7.418], [9.197, 1.808, 7.507], [4.768, 3.653, 11.177], [5.918, 7.503, 7.336], [6.14, 3.351, 6.841], [2.119, 2.193, 6.792], [5.834, 2.175, 7.911], [3.008, 2.862, 9.338], [3.899, 4.96, 5.764], [4.586, 7.974, 12.36], [10.445, 3.09, 5.533], [4.702, 3.563, 6.092], [2.261, 7.463, 13.596], [2.875, 1.823, 11.669], [9.423, 4.742, 11.956], [8.818, 2.298, 12.401], [3.681, 6.175, 10.691], [3.925, 2.414, 10.626], [6.556, 4.007, 13.143], [9.123, 0.616, 9.925], [7.493, 2.953, 5.958], [9.877, 3.007, 14.849], [8.982, 9.449, 12.028], [10.183, 8.793, 9.795], [3.836, 3.654, 13.911], [9.209, 6.753, 8.325], [0.376, 6.528, 6.506], [5.028, 0.92, 8.575], [6.47, 9.731, 14.922], [9.854, 1.72, 8.989], [5.696, 10.062, 8.075], [9.309, 6.097, 6.876], [1.32, 4.409, 7.488], [8.571, 7.894, 12.281], [7.471, 9.776, 21.995], [7.566, 3.779, 18.241], [2.217, 2.041, 23.761], [5.721, 3.412, 22.286], [4.162, 8.743, 18.037], [9.642, 6.005, 19.82], [3.973, 5.996, 23.388], [2.288, 3.541, 20.185], [2.221, 3.411, 22.288], [5.817, 7.56, 18.366], [9.22, 8.662, 22.288], [5.724, 8.875, 20.093], [5.724, 4.85, 23.812], [7.198, 10.293, 19.526], [0.555, 4.551, 19.668], [7.469, 7.25, 21.804], [0.473, 5.997, 23.388], [0.468, 7.249, 21.804], [9.221, 7.292, 23.761], [1.991, 6.032, 20.017], [3.017, 9.247, 16.427], [5.723, 10.101, 23.811], [2.329, 2.222, 18.271], [5.677, 6.115, 19.762], [8.953, 0.852, 19.726], [8.878, 8.884, 15.724], [2.218, 7.291, 23.763], [3.262, 0.504, 17.56], [2.22, 8.661, 22.29], [7.473, 5.997, 23.388], [3.966, 7.249, 21.805], [4.174, 8.677, 15.004], [0.471, 0.748, 23.386], [0.471, 9.775, 21.998], [0.441, 7.631, 19.709], [5.799, 3.694, 20.11], [2.137, 8.804, 20.126], [6.489, 7.335, 16.232], [0.467, 1.999, 21.802], [3.896, 3.449, 18.368], [9.472, 8.877, 20.253], [8.978, 2.275, 18.404], [7.616, 5.149, 19.776], [9.221, 10.1, 23.812], [3.964, 1.999, 21.802], [5.794, 2.703, 18.27], [0.473, 4.526, 21.999], [2.222, 10.1, 23.812], [2.127, 0.849, 19.732], [5.718, 2.042, 23.757], [9.679, 1.034, 16.877], [3.834, 5.064, 19.769], [2.224, 4.849, 23.813], [3.971, 0.748, 23.386], [9.218, 2.042, 23.757], [3.971, 4.526, 21.998], [5.719, 7.292, 23.76], [9.221, 3.413, 22.286], [7.282, 9.102, 17.978], [7.472, 0.749, 23.384], [3.97, 9.775, 21.998], [2.005, 7.505, 16.598], [2.574, 5.133, 15.744], [5.72, 8.663, 22.287], [3.735, 10.092, 19.53], [7.466, 2.001, 21.801], [5.413, 0.877, 19.401], [7.894, 0.213, 15.916], [9.222, 4.851, 23.812], [9.144, 3.606, 20.175], [7.472, 4.528, 21.996], [7.306, 7.702, 13.245], [7.669, 6.531, 18.278], [1.574, 2.429, 16.317], [8.817, 7.445, 16.882], [9.37, 0.598, 14.36], [3.83, 6.111, 17.968], [6.082, 5.916, 11.389], [1.312, 9.958, 15.614], [0.548, 1.153, 15.402], [0.695, 4.319, 15.575], [5.005, 6.007, 14.45], [5.562, 3.4, 16.363], [9.772, 6.249, 15.859], [5.905, 7.985, 14.599], [0.299, 0.434, 20.359], [7.235, 1.211, 17.723], [10.24, 8.023, 17.887], [1.197, 5.168, 17.776], [5.35, 4.148, 14.653], [2.891, 10.014, 12.876], [0.913, 5.225, 13.77], [0.644, 7.366, 14.808], [2.937, 5.553, 13.916]]}, "run_times": ["melt and quench of 2 cells with the learned potential PET-MAD, 64 runs (166 atoms): 3,460 to 5,289 s each on 4 vCPUs (AMD EPYC).", "r²SCAN relaxation, 128 runs (166 atoms): 103 to 1,461 s each on 16 vCPUs (AMD EPYC, Intel Xeon).", "HSE06 single point, 4 runs (166 atoms): 423 to 511 s each on 16 vCPUs (AMD EPYC)."]}